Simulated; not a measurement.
{"property": "adsorption energy", "adsorbate": "Zr(NEtMe)4", "adsorbate_name": "tetrakis(ethylmethylamido)zirconium", "adsorbate_formula": "C12H32N4Zr", "surface": "bare MgO(100)", "series": ["Adsorption of compounds of Zr on bare MgO(100), changing the ligands", "Adsorption of Zr(NEtMe)4 on bare oxides, changing the oxide"], "definition": "The energy of the slab with one adsorbate, less those of the relaxed clean slab and the free adsorbate, so that a negative one means binding. It has no zero-point, thermal or spin–orbit term.", "method": "Plane-wave PAW DFT, with a dipole correction and Gaussian smearing of 0.01 eV, extrapolated to none. r²SCAN+rVV10 relaxed the slabs at a cutoff of 570 eV with the Γ point. rev-vdW-DF2, RPBE-D3, HSE06-D3 and ωB97M-V are self-consistent single points on those structures, at 510 eV (570 for ωB97M-V). D3 is the dftd3 library's, with zero damping for RPBE and Becke–Johnson damping for HSE06. The free adsorbate is in a box, at Γ, relaxed from a conformer that the learned potential OrbMol chose. The DFT code's cutoffs are the middle of a smooth edge, and its single points have its search for lower electronic states. The slab's runs have no spin, and that with the adsorbate was tested for a magnetic state.", "slab": "The slab was cut from the bulk crystal, with 3 planes, of which the lowest is held. Its back is bare and relaxed. Its cell has 48 Mg and 48 O, and one adsorbate on one side, which is 0.71 per nm².", "search": "The learned potential PET-MAD with D3 and another learned potential proposed poses from 240 starts and 48 further moves. DFT took a few steps in 6 trials, and went on to relax 3. The search was for the whole molecule, and didn't look for its reactions, whose products may lie much lower. Starts were put in contact, so a barrier may lie between the gas and a structure here.", "known_errors": "Against 25 measured energies of small molecules on bare MgO, TiO₂ and ZnO, r²SCAN+rVV10 passed our check. It missed them by 0.12 eV on average (20% of their mean), always binding too strongly, and changes between like cases by 0.08 eV (23%). The other methods' errors in the energies were 9% in rev-vdW-DF2, 17% in RPBE-D3, 24% in HSE06-D3 and 19% in ωB97M-V. None of those adsorbates had Zr, so this case counts as unchecked. In 76 adsorptions of molecules on silicon and, less often, its oxide and nitride, mostly weak ones, the mean differences from our values corrected to CCSD(T) were 8% (0.05 eV) for r²SCAN+rVV10, 10% for rev-vdW-DF2, 12% for ωB97M-V, 15% for RPBE-D3 and 17% for HSE06-D3. In 70 random cases, two searches that were at least as thorough as this one differed by over 0.05 eV in five (by up to 1.2 eV, or about 50%), and in a sixth only one of them found a minimum with the molecule whole. So a lower structure is missed in a few per cent or more. In 25 cases, 1.3 to 2 times the area moved the energy by 0.02 eV on average (1%), and 0.19 at most. In 27 cases on nine crystalline faces, a slab half as thick again moved it by 0.01 eV on average (1%) and 0.08 at most, but on rutile TiO₂(110) the thickness moved it by up to 0.3 eV (12%).", "adsorption_energy_eV": {"r²SCAN+rVV10": -1.85, "rev-vdW-DF2": -1.34, "RPBE-D3": -2.13, "HSE06-D3": -2.39, "ωB97M-V": -2.01}, "agreement": "The 5 functionals agree on the sign. They span 1.05 eV, or 57% of r²SCAN+rVV10's value.", "log10_of_the_desorption_rate_per_s": {"about": "Only an estimate, which takes the binding energy for the barrier. Its prefactor of 1e16 per second is assumed, and could be off by two or three powers of ten. Each 0.1 eV of error in the energy is about another, and r²SCAN+rVV10 mostly binds too strongly, so the true rate is probably higher, and may lie outside the range. A reaction may come first.", "150 °C": {"r²SCAN+rVV10": -6, "range_over_the_functionals": [-12, 0]}, "300 °C": {"r²SCAN+rVV10": 0, "range_over_the_functionals": [-5, 4]}}, "in_r²SCAN+rVV10": {"geometry": {"about": "A bond here is a distance within 0.4 Å of the sum of two covalent radii, or 0.3 Å with H.", "binding": "Its Zr is bonded to 1 O of the surface; 3 of its N are each bonded to 1 Mg of the surface.", "bonds_to_the_surface": {"adsorbate Zr (which had bonds to 4 N) to surface O (which had bonds to 5 Mg)": {"ang": [2.28], "bond_index_ICOBI": [0.48]}, "adsorbate N (which had bonds to 2 C and 1 Zr) to surface Mg (which had bonds to 5 O)": {"ang": [2.39, 2.41, 2.47], "bond_index_ICOBI": [0.11, 0.09, 0.08]}}, "height_of_its_lowest_N_over_the_outermost_Mg_and_O_ang": 2.45, "its_most_changed_bonds_free_and_adsorbed_ang": {"Zr–N": [[2.063, 2.177], [2.076, 2.153], [2.072, 2.137], [2.054, 2.115]], "C–N": [[1.449, 1.468], [1.45, 1.465], [1.449, 1.462], [1.45, 1.46]], "C–H": [[1.097, 1.11], [1.101, 1.09], [1.104, 1.097], [1.095, 1.089]]}, "largest_move_in_the_slab_but_for_H_ang": {"O": 0.4}, "shortest_distance_to_its_periodic_images_ang": 3.13}, "parts_of_the_energy_eV": {"straining_the_slab": 0.73, "straining_the_adsorbate": 1.37, "between_its_periodic_images_without_the_slab": -0.04, "joining_the_two_in_those_shapes": -3.91}, "rVV10's_term_within_the_whole_eV": -1.06, "bader_charges_e": {"net_on_the_adsorbate's_atoms": -0.25, "at_its_closest_bonds_before_and_after": {"adsorbate Zr (which had bonds to 4 N)": [2.37, 2.41], "surface O (which had bonds to 5 Mg)": [-1.74, -1.66], "adsorbate N (which had bonds to 2 C and 1 Zr)": [-1.26, -1.26], "surface Mg (which had bonds to 5 O)": [1.74, 1.75]}}, "dipole_of_the_free_adsorbate_debye": 0.41, "shift_of_the_vacuum_level_on_adsorption_eV": -0.08, "other_relaxed_structures": [{"binding": "Its Zr is bonded to 1 O of the surface; 2 of its N are each bonded to 1 Mg of the surface.", "closest_bonds": ["adsorbate Zr (which had bonds to 4 N) to surface O (which had bonds to 5 Mg), 2.34 Å", "adsorbate N (which had bonds to 2 C and 1 Zr) to surface Mg (which had bonds to 5 O), 2.31 Å"], "energy_from_the_same_zero_eV": -1.75}], "structure": {"about": "In Å, from the slab's nearest atom, with z along the outward normal.", "cell_ang": [[11.866, 0.0, 0.0], [0.0, 11.866, 0.0], [0.0, 0.0, 28.0]], "adsorbate": ["Zr -0.24 0.39 2.24", "C -2.36 -3.68 2.79", "C -2.10 -2.19 3.01", "N -1.05 -1.63 2.14", "C 0.21 -2.28 2.45", "H -2.71 -3.85 1.77", "H -1.46 -4.27 2.96", "H -3.12 -4.03 3.48", "H -1.83 -2.04 4.07", "H -3.03 -1.64 2.84", "H 1.08 -1.65 2.15", "H 0.34 -2.46 3.52", "H 0.36 -3.21 1.89", "C 1.33 -0.78 6.05", "C 1.02 0.48 5.23", "N -0.12 0.37 4.35", "C -1.35 0.30 5.13", "H 1.51 -1.63 5.40", "H 0.52 -1.04 6.74", "H 2.23 -0.62 6.66", "H 0.87 1.32 5.94", "H 1.90 0.72 4.64", "H -1.38 -0.56 5.81", "H -2.22 0.22 4.48", "H -1.48 1.21 5.74", "C 3.40 -0.67 2.64", "C 3.12 0.81 2.50", "N 1.76 1.19 2.16", "C 1.57 2.58 2.59", "H 3.12 -1.22 1.74", "H 2.85 -1.10 3.49", "H 4.47 -0.83 2.82", "H 3.40 1.29 3.45", "H 3.83 1.25 1.77", "H 0.57 2.93 2.36", "H 2.26 3.25 2.05", "H 1.74 2.71 3.67", "C -1.70 3.56 3.85", "C -1.81 3.23 2.36", "N -1.83 1.79 2.04", "C -3.16 1.28 2.35", "H -1.67 4.64 3.99", "H -0.80 3.12 4.28", "H -2.56 3.18 4.41", "H -0.97 3.69 1.83", "H -2.73 3.68 1.96", "H -3.93 1.85 1.79", "H -3.43 1.38 3.40", "H -3.26 0.23 2.05"], "nearest_atoms_of_the_slab": ["O 0.00 0.00 0.00", "Mg 4.45 1.45 -0.47", "O -3.00 -3.01 -0.41", "Mg -4.48 1.46 -0.47", "O 0.00 -3.01 -0.45", "Mg -1.51 -1.57 -0.20", "Mg -1.58 1.54 -0.34", "Mg -1.51 4.44 -0.46", "Mg 1.54 1.47 -0.29", "O -2.99 -0.04 -0.40", "O 2.96 -0.05 -0.46", "O -0.01 2.95 -0.39", "O -3.02 2.97 -0.47", "O 2.97 2.95 -0.41", "Mg 4.45 -1.51 -0.47", "Mg -1.50 -4.49 -0.46", "Mg 1.50 -1.54 -0.46", "O 2.96 -3.00 -0.40", "Mg 1.47 4.42 -0.45", "Mg 1.47 -4.49 -0.47", "Mg -4.47 -4.48 -0.46", "O -2.98 -5.96 -0.41", "Mg -4.47 4.43 -0.47", "O -5.95 2.94 -0.42", "O 5.92 -0.03 -0.42", "Mg -4.46 -1.51 -0.46", "O -0.02 5.91 -0.41", "Mg 4.44 4.42 -0.45"]}}, "orbital_levels_from_the_vacuum_eV": {"about": "A thin slab's edges differ from a thick crystal's, and may be those of either face. An empty level within 1.2 eV of the vacuum is left out.", "r²SCAN+rVV10": {"clean_slab_over_the_whole_zone": {"highest_filled": -5.45, "lowest_empty": -1.36}, "free_adsorbate": {"highest_filled": -4.65}, "with_the_adsorbate_on_the_mesh": {"highest_filled": -4.56, "lowest_empty": -1.21, "shares_of_those_on_the_adsorbate": [0.97, 0.18]}}, "HSE06": {"clean_slab_over_the_whole_zone": {"highest_filled": -6.1, "lowest_empty": -1.22}, "free_adsorbate": {"highest_filled": -5.28}, "with_the_adsorbate_on_the_mesh": {"highest_filled": -5.14, "shares_of_those_on_the_adsorbate": [0.98]}}}, "runs_below": "They are those on the slab with its adsorbate, and any that ran out of memory. The references' had like inputs, and are left out with their warnings. The first steps were stopped after six on purpose, which the DFT code can call a failure.", "run_times": ["relaxations with a learned potential, and not DFT (145 atoms): 59 s on one shared H100.", "search for poses with the learned potential PET-MAD-S 1.6.0 and D3 (145 atoms): 2,944 s on 16 vCPUs (AMD EPYC).", "r²SCAN+rVV10 first steps from several poses in the DFT code, 2 runs (145 atoms): 319 to 407 s each on 8 vCPUs (AMD EPYC, Intel Xeon).", "r²SCAN+rVV10 relaxation, 3 runs (145 atoms): 84 to 534 s each on 8 vCPUs (AMD EPYC, Intel Xeon).", "r²SCAN+rVV10 single point, 2 runs (145 atoms): 250 to 252 s each on 8 vCPUs (AMD EPYC).", "rev-vdW-DF2 and RPBE single points (145 atoms): 81 s on 8 vCPUs (Intel Xeon).", "HSE06 single point (145 atoms): 749 s on 8 vCPUs (Intel Xeon).", "run in the DFT code that needed more memory: 826 s on 8 vCPUs (Intel Xeon).", "ωB97M-V single point (145 atoms): 674 s on 16 vCPUs (AMD EPYC)."]}